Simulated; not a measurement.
{"formula": "BaAl2Si2", "space_group": "Cmcm", "property": "plasma frequency and Fermi velocity", "method": {"name": "r²SCAN", "program": "The DFT code and BoltzTraP2 26.3.1", "known_error": "In our tests on 28 metals, its plasma frequencies missed the measured ones by 13% in the median and were mostly too high, most of all in the magnets Fe and FeSn, at 1.7 and 2.6 times the measured."}, "notes": ["BoltzTraP2 interpolated the bands from 1010 irreducible k-points. The sums over the Fermi surface are at 300 K, without spin–orbit coupling. The plasma frequency is Drude's, unscreened. All electrons are taken to have one mean free path λ, which isn't calculated. Correlations that make electrons heavier are left out.", "The remaining notes are on the crystal's structure and ground state.", "A real form can lie above another if it is made at high pressure or temperature. DFT can also misrank two forms, as r²SCAN puts rutile above anatase, and hcp Co above bcc."], "structure": {"cell": {"a": 4.323, "b": 10.796, "c": 10.269}, "sites": [["Ba", "4c", 0, 0.0854, 0.25], ["Al", "8f", 0, 0.3783, 0.0338], ["Si", "8f", 0, 0.2005, 0.6331]], "relaxed_in": "r²SCAN", "starting_structure": "a calculated one from the Materials Project"}, "values": {"plasma_frequency_eV": 2.2, "rms_fermi_velocity_1e5_m_per_s": 5.3, "resistivity_times_mean_free_path_1e-16_ohm_m2": 58.4, "lowest_plasma_frequency_eV": 1.79, "highest_plasma_frequency_eV": 2.43, "resistivity_times_mean_free_path_along_best_axis_1e-16_ohm_m2": 48.3, "resistivity_times_mean_free_path_along_worst_axis_1e-16_ohm_m2": 77.3}, "ground_state": {"method": "r²SCAN", "program": "dft", "energy_above_hull_meV_per_atom": 64, "magnetic_order": "none"}, "notes_on_the_results": {"notes": ["The plasma frequency is 2.43 eV along a, 2.31 along b and 1.79 along c, with a root mean square of 2.20. On their own k-mesh, these sums have 0.16 states per eV and atom at the Fermi level.", "The resistivity times λ is 48.3 × 10⁻¹⁶ Ω m² along a, 56.2 along b and 77.3 along c, with a harmonic mean of 58.4.", "The remaining notes are on the crystal's structure and ground state.", "The crystal lies 64 meV per atom above another structure of this formula, a measured one (COD 4308097) in space group Pnma."]}, "run_times": {"this_property": ["r²SCAN single point with band energies, 7 runs (10 atoms, 192 k-points): from 7 s (bands at 78 k-points) to 22 s (bands at 1,010 k-points) on 16 vCPUs (AMD EPYC), summing to 92 s.", "BoltzTraP2, band interpolation and Boltzmann transport, 4 runs (10 atoms): from 3 s (4 bands, 78 irreducible k-points) to 7 s (5 bands, 1,010 irreducible k-points) on 4 vCPUs (Intel Xeon), summing to 17 s.", "Together these used 26 vCPU-minutes."]}}